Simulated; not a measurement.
{"formula": "Sc4PdAl12", "space_group": "Im-3m", "property": "plasma frequency and Fermi velocity", "method": {"name": "r²SCAN", "program": "The DFT code and BoltzTraP2 26.3.1", "known_error": "In our tests on 28 metals, its plasma frequencies missed the measured ones by 13% in the median and were mostly too high, most of all in the magnets Fe and FeSn, at 1.7 and 2.6 times the measured."}, "notes": ["BoltzTraP2 interpolated the bands from 1240 irreducible k-points. The sums over the Fermi surface are at 300 K, without spin–orbit coupling. The plasma frequency is Drude's, unscreened. All electrons are taken to have one mean free path λ, which isn't calculated. Correlations that make electrons heavier are left out."], "structure": {"cell": {"a": 8.377}, "sites": [["Sc", "8c", 0.25, 0.25, 0.25], ["Pd", "2a", 0, 0, 0], ["Al", "12d", 0.25, 0, 0.5], ["Al", "12e", 0.2912, 0, 0]], "relaxed_in": "r²SCAN", "starting_structure": "a calculated one from the Alexandria database"}, "values": {"plasma_frequency_eV": 2.78, "rms_fermi_velocity_1e5_m_per_s": 4.06, "resistivity_times_mean_free_path_1e-16_ohm_m2": 28.8}, "ground_state": {"method": "r²SCAN", "program": "dft", "energy_above_hull_meV_per_atom": 33, "magnetic_order": "none"}, "notes_on_the_results": {"notes": ["On their own k-mesh, these sums have 0.31 states per eV and atom at the Fermi level."]}, "run_times": {"this_property": ["r²SCAN single point with band energies (17 atoms, 6×6×6 k-mesh, bands at 20 k-points): 11 s on 4 vCPUs (AMD EPYC).", "r²SCAN single point with band energies, 10 runs (17 atoms, 6×6×6 k-mesh): from 7 s (bands at 35 k-points) to 36 s (bands at 1,240 k-points) on 16 vCPUs (AMD EPYC), summing to 2.5 min.", "BoltzTraP2, band interpolation and Boltzmann transport, 6 runs (17 atoms, 6 bands): from 3 s (20 irreducible k-points) to 26 s (1,240 irreducible k-points) on 4 vCPUs (AMD EPYC), summing to 51 s.", "Together these used 45 vCPU-minutes."]}}